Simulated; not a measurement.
{"formula": "LiHoO2", "space_group": "P2_1/c", "property": "band gap under pressure", "method": {"name": "r²SCAN, from cells of slightly less and more volume with the shape and atoms relaxed, at 0 K", "program": "our DFT code", "known_error": "In our tests of r²SCAN on nine mostly stiff crystals without moments, the gap's dE/d ln V was on average 1.0 eV from the measured one and its dE/dP 7 meV per GPa, though a soft crystal's error per GPa can be many times that; none of those tests used our PAW files with 4f in the core."}, "notes": ["With 4f held in the core, the band edges are those of the other electrons, and the real crystal may have a 4f level between them.", "The remaining notes are on the crystal's structure and ground state.", "A real form can lie above another if it is made at high pressure or temperature. DFT can also misrank two forms, as r²SCAN puts rutile above anatase, and hcp Co above bcc.", "Ho is calculated as trivalent, with its 4f electrons held in the core, so their moment and levels are left out. Its PAW file is pslibrary's, regenerated with an added f projector that was set by agreement with VASP.", "The gap in r²SCAN is usually too narrow, but the 4f levels that are left out, above all Pr's and Tb's, can really lie inside a wide gap, and make the real one narrower still."], "caution": "The crystal's structure or ground state is in some doubt; see the notes after the results.", "values": {"gap_slope_with_pressure_meV_per_GPa": 57.9, "gap_slope_with_log_volume_eV": -6.32, "least_direct_gap_slope_with_log_volume_eV": -6.24, "hydrostatic_bulk_modulus_GPa": 109}, "structure": {"cell": {"a": 6.144, "b": 6.086, "c": 6.236, "beta": 119.42}, "sites": [["Li", "4e", 0.2062, 0.157, 0.432], ["Ho", "4e", 0.2676, 0.6311, 0.5231], ["O", "4e", 0.0474, 0.6079, 0.7364], ["O", "4e", 0.4869, 0.1742, 0.1509]], "relaxed_in": "r²SCAN", "starting_structure": "a calculated one from the Materials Project"}, "ground_state": {"method": "r²SCAN", "program": "our DFT code", "energy_above_hull_meV_per_atom": 13, "band_gap_eV": 4.74, "magnetic_order_without_4f_moments": "none"}, "notes_on_the_results": {"notes": ["With 2% less and more volume (steps of 0.02 in ln V), and the shape and atoms relaxed, the pressure changes by +2.22 and −2.15 GPa, which is a bulk modulus of 109 GPa. Each 1% of volume changes a by 0.58%, b by 0.15% and c by 0.55%, and the angles too.", "The r²SCAN gap changes by +129 meV when squeezed and by −123 meV when stretched, so dE/d ln V is −6.32 eV and dE/dP is 57.9 meV per GPa.", "The least direct gap changes by +128 meV when squeezed and by −122 meV when stretched, so its dE/d ln V is −6.24 eV and its dE/dP is 57.2 meV per GPa.", "The remaining notes are on the crystal's structure and ground state.", "The crystal lies 13 meV per atom above another structure of this formula, one built by analogy with a form of LiDyO₂, in space group Pnma."]}, "run_times": {"this_property": ["Our DFT code, r²SCAN relaxation in a fixed cell, 9 runs (16 atoms, 180 k-points): from 9 s to 25 s (both of those: 4 steps) on 16 vCPUs (AMD EPYC), summing to 2.8 min.", "Our DFT code, r²SCAN single point with band energies, 3 runs (16 atoms, 48 k-points, bands at 70 k-points): 8 to 10 s each on 16 vCPUs (AMD EPYC), summing to 26 s.", "Together these used 52 vCPU-minutes."]}}